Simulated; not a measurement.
{"formula": "Hf2CuAu", "space_group": "P4mm", "property": "surface energy and work function", "of": {"face": "(0 0 1)", "terminations": ["Au, with Hf at 1.56 Å beneath it as cut", "Cu, with Hf at 1.43 Å beneath it as cut"]}, "method": {"name": "r²SCAN on a slab", "program": "our DFT code", "known_error": "In our r²SCAN tests, work functions were 0.2 eV too low on average and up to 0.7 (37 faces of 16 crystals), and five elements' mean surface energies within 21% of measurement; compounds' are untested."}, "notes": ["The surface stress is rough: in our test on one face of a metal, it went from 0.8 to 1.9 N/m with the mesh and the thickness.", "The cut breaks 35.1 Cu–Au (2.78 Å), 8.8 Hf–Au (2.85 Å) and 8.8 Hf–Cu (2.98 Å) bonds per nm², for the two new faces together.", "The slab's two sides differ, so its energy and stress are their means, and any pair of numbers is in the order of the terminations.", "The slab is bare and stoichiometric. A learned potential (PET-OMat) chose its cut and starting positions, from which r²SCAN relaxed it, with its middle held. A reconstruction may have been missed, and no other thickness was tried.", "The values leave out spin–orbit coupling."], "values": {"mean_surface_energy_J_per_m2": 1.65, "work_function_eV": [4.55, 4.59], "mean_tensile_surface_stress_averaged_over_directions_N_per_m": 2.5, "outer_atoms_move_out_from_slab_middle_A": [{"Au": 0.01}, {"Cu": -0.08}]}, "structure": {"cell": {"a": 3.376, "c": 6.326}, "sites": [["Hf", "1a", 0, 0, 0], ["Hf", "1b", 0.5, 0.5, 0.303], ["Cu", "1a", 0, 0, 0.5294], ["Au", "1b", 0.5, 0.5, 0.7541]], "relaxed_in": "r²SCAN", "starting_structure": "a calculated one from the Open Quantum Materials Database", "slab": {"atoms": 8, "thickness_A": 12.7, "surface_cell": {"a": 3.38, "b": 3.38, "gamma": 90.0}}}, "ground_state": {"method": "r²SCAN", "program": "our DFT code", "energy_above_hull_meV_per_atom": 17, "magnetic_order": "none"}, "repeats": [{"of": "a slab", "report": ["VASP repeated this slab, with its atoms where our DFT code left them. Its figures, with our DFT code's in brackets, are: surface energy 1.64 J/m² (1.65 J/m²); surface stress 2.5 N/m (2.5 N/m); work function 4.57 and 4.60 eV (4.55 and 4.59 eV).", "Its runs were for 2 slabs together."]}], "run_times": {"this_property": ["The learned potential PET-OMat, first guess at the structure, which DFT may not use (4 atoms): 7 s on 4 vCPUs (Intel Xeon).", "The learned potential PET-OMat, screening and relaxations of candidate slabs, 3 runs (at most 112 atoms): from 22 s (1 face) to 2.0 min (14 faces) on 16 vCPUs, summing to 3.0 min.", "Our DFT code, r²SCAN relaxation in a fixed cell (8 atoms, 121 k-points, cell with vacuum, 4 steps): 17 s on 4 vCPUs (Intel Xeon).", "Our DFT code, r²SCAN relaxation in a fixed cell, 3 runs (cell with vacuum): from 68 s (20 atoms, 66 k-points, 5 steps) to 1.8 min (40 atoms, 33 k-points, 6 steps) on 16 vCPUs (Intel Xeon), summing to 4.4 min.", "Our DFT code, r²SCAN single point, 5 runs: from 49 s to 2.2 min (both of those: 4 atoms, 2,816 k-points) on 4 vCPUs (Intel Xeon), summing to 6.7 min.", "Our DFT code, r²SCAN single point, 3 runs (cell with vacuum): from 93 s (20 atoms, 144 k-points) to 4.2 min (40 atoms, 80 k-points) on 16 vCPUs (Intel Xeon), summing to 7.5 min.", "Together these used 4.4 vCPU-hours.", "These runs were for 4 cuts of its faces together."]}}